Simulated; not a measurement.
{"formula": "C3H7N3O3S", "space_group": "P2_1/c", "property": "spin–orbit splittings at the band edges", "method": {"name": "r²SCAN with spin–orbit coupling", "program": "dft", "known_error": "In our tests on 11 semiconductors with no atom heavier than tellurium, r²SCAN's split-off energies were typically 5% under the measured ones (in Carrier and Wei, arXiv:cond-mat/0403409), while its gaps are usually too narrow, and its spin splittings have had only one test against measurement (Sakano et al., arXiv:1205.3005)."}, "notes": ["The bands, and so the gap, were made self-consistent with spin–orbit coupling, with no atom moved.", "The crystal has an inversion, which with time reversal keeps every level twofold, so no band's spins are split.", "Coordinates of k are in the reciprocal axes of the conventional cell.", "The remaining notes are on the crystal's structure and ground state.", "In a crystal of molecules, the gap in r²SCAN+rVV10 was typically 35 to 45% narrower than by G₀W₀ in our tests."], "structure": {"cell": {"a": 5.431, "b": 7.116, "c": 16.61, "beta": 94.6}, "sites": [["C", "4e", 0.0195, 0.2423, 0.4677], ["C", "4e", 0.0544, 0.1804, 0.3417], ["C", "4e", 0.3667, 0.6083, 0.37], ["H", "4e", 0.0614, 0.2445, 0.5322], ["H", "4e", 0.1209, 0.133, 0.2856], ["H", "4e", 0.1808, 0.6582, 0.3777], ["H", "4e", 0.2637, 0.6654, 0.6966], ["H", "4e", 0.3198, 0.0707, 0.4292], ["H", "4e", 0.366, 0.5165, 0.3174], ["H", "4e", 0.448, 0.5372, 0.4237], ["O", "4e", 0.2031, 0.2355, 0.1649], ["O", "4e", 0.4261, 0.5963, 0.7818], ["O", "4e", 0.4387, 0.0778, 0.5758], ["N", "4e", 0.1409, 0.7135, 0.65], ["N", "4e", 0.1672, 0.6727, 0.5714], ["N", "4e", 0.1603, 0.1507, 0.4159], ["S", "4e", 0.4474, 0.1955, 0.6488]], "relaxed_in": "r²SCAN+rVV10", "starting_structure": "a measured one from the Crystallography Open Database"}, "values": {"r²SCAN_gap_without_the_coupling_eV": 5.06, "r²SCAN_gap_with_the_coupling_eV": 5.06, "valence_top_at": "Γ", "conduction_bottom_at": "zone-boundary point k = (0, 0.5, 0)", "valence_spin_splitting_meV": 0, "valence_spin_splitting_coefficient_α_eV_Å": 0, "conduction_spin_splitting_meV": 0, "conduction_spin_splitting_coefficient_α_eV_Å": 0}, "ground_state": {"method": "r²SCAN+rVV10", "program": "dft", "energy_above_hull_meV_per_atom": 194, "magnetic_order": "none"}, "notes_on_the_results": {"notes": ["Without the coupling, neither edge is a threefold level that lies clear of the other bands, so no split-off energy is given.", "The remaining notes are on the crystal's structure and ground state.", "Its volume ends 6% smaller than in the measured structure from which it began. The calculation leaves out thermal and zero-point expansion.", "Another structure of this formula, a measured one (COD 7207139) in space group P2_1/c too, made of separate C₃H₃O₃N₂S and NH₄ groups, lies 26 meV per atom below the crystal."]}, "run_times": {"this_property": ["r²SCAN single point, 2 runs (68 atoms): 7 s (18 k-points) and 17 s (72 k-points) on 16 vCPUs (AMD EPYC).", "r²SCAN single point with band energies, 3 runs (68 atoms, 18 k-points): from 9 s (bands at 8 k-points) to 20 s (bands at 37 k-points) on 16 vCPUs (AMD EPYC), summing to 49 s.", "r²SCAN+SOC single point with band energies (68 atoms, 18 k-points, with a search for the band edges over many further k-points): 25 s on 16 vCPUs (AMD EPYC).", "Together these used 26 vCPU-minutes."]}}